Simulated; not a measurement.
{"formula": "Ni5Zn", "space_group": "Pmmn", "property": "electric field gradients and quadrupole couplings", "method": {"name": "r²SCAN", "program": "our DFT code", "known_error": "In our tests on 74 crystals, none a known magnet or with a U, 83 quadrupole couplings lay typically 10% from the measured ones, but small ones can be far off, and in four salts with nearly degenerate d orbitals Fe's Mössbauer splittings were mostly 1.6 to 3 times too large."}, "notes": ["The gradients are for atoms at rest. Vzz is the tensor's principal value of largest size. A coupling is the size of eQVzz/h, for the isotope's tabulated quadrupole moment Q (Stone, IAEA, INDC(NDS)-0833, 2021). A site's number counts its element's sites in the structure's order.", "The gradients are those of the magnetic state, whose order, uneven filling of the orbitals or slight distortion can give a site a gradient or an asymmetry that the structure's symmetry forbids. Where it makes a site's atoms differ, the largest is given. An NQR line leaves out the hyperfine field of that order, which would split it.", "The remaining notes are on the crystal's structure and ground state.", "r²SCAN can give a metal moments that are too large, or that the real one lacks, and can choose the wrong order."], "caution": "Some of these results are doubtful; see the notes after them.", "structure": {"origin_choice": 2, "cell": {"a": 3.512, "b": 7.454, "c": 4.966}, "sites": [["Ni", "2a", 0.25, 0.25, 0.1219], ["Ni", "4e", 0.25, 0.5818, 0.1226], ["Ni", "4e", 0.25, 0.5826, 0.6309], ["Zn", "2a", 0.25, 0.25, 0.6226]], "relaxed_in": "r²SCAN", "starting_structure": "a calculated one from the Alexandria database"}, "values": {"sites": {"Ni1": {"Vzz_1e21_V_per_m2": -1.05, "asymmetry": 0.87, "isotope": "61Ni", "quadrupole_coupling_size_MHz": 4.12, "highest_NQR_line_MHz": 2.31}, "Ni2": {"Vzz_1e21_V_per_m2": 1.17, "asymmetry": 0.76, "isotope": "61Ni", "quadrupole_coupling_size_MHz": 4.6, "highest_NQR_line_MHz": 2.51}, "Ni3": {"Vzz_1e21_V_per_m2": -0.86, "asymmetry": 0.88, "isotope": "61Ni", "quadrupole_coupling_size_MHz": 3.38, "highest_NQR_line_MHz": 1.9}, "Zn": {"Vzz_1e21_V_per_m2": -0.28, "asymmetry": 0.1, "Vzz_axis": "along b (towards a neighbouring Ni)", "isotope": "67Zn", "quadrupole_coupling_size_MHz": 0.831, "highest_NQR_line_MHz": 0.249}}}, "ground_state": {"method": "r²SCAN", "program": "our DFT code", "energy_above_hull_meV_per_atom": 26, "magnetic_order": "ferromagnetic"}, "notes_on_the_results": {"notes": ["The gradient at Ni1, Ni2 and Ni3 is less sure than the known error says. In our repeats of gradients over 0.3 × 10²¹ V/m² that passed our other checks, our DFT code's and VASP's sizes differed by over a quarter at 17 of 48 sites of Ni and 12 of 44 of Ir, against 4% of all others.", "At Ni1, Ni2 and Ni3, a coarser mesh of k-points may change the gradient by up to a quarter, or by 0.04 × 10²¹ V/m² where it is small.", "Where the asymmetry is near 1, Vzz's sign and axis say little.", "The remaining notes are on the crystal's structure and ground state.", "Another structure of this formula, one from Alexandria in space group Cmmm, lies 9 meV per atom below the crystal."]}, "run_times": {"this_property": ["Our DFT code, r²SCAN single point with electric field gradients, 2 runs (12 atoms, spin-polarised): 1.7 min (700 k-points) and 2.2 min (1,404 k-points) on 16 vCPUs (Intel Xeon)."]}}